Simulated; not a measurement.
{"formula": "C16H19NO", "space_group": "P-1", "property": "orbital make-up of the electronic states", "method": {"name": "r²SCAN+rVV10, with Löwdin's projections of the states", "program": "our DFT code", "known_error": "In our tests on 61 crystals, our DFT code and VASP agreed within 0.05 eV on a centre and 1 point on a share nine times in ten, but another choice of orbitals often changes a share by 10 to 60% of itself, and typically moves a centre by 0.1 eV, or by 0.3 for an early metal's d and 0.7 for a metal's p."}, "notes": ["Our DFT code projects the states on free atoms' orbitals, made orthogonal by Löwdin's method, and our own script averages over energy, so counts and shares are approximate.", "A shell's centre is the mean energy of the middle 80% of its filled states, over all its element's atoms, and its marks are the means around their 10% and 90% points. Its count includes its share of the bonds, so a formally empty shell has one too.", "Energies are from the valence-band top, and states are counted down to −12 eV. A shell may have gaps between its marks, so its centre is a mean and needn't be a level. Weight in a distant band can pull a mark far out, and the centre too.", "The shares of the highest filled and the lowest empty state are means over any states that are degenerate with them. Those within 0.3 eV can differ, since a flatter band nearby can outweigh that state.", "The rest of the states lies in shells that aren't named, such as most elements' outer s, or in no orbital, as between the atoms.", "The remaining notes are on the crystal's structure and ground state.", "In a crystal of molecules, the gap in r²SCAN+rVV10 was typically 35 to 45% narrower than by G₀W₀ in our tests."], "caution": "Some of these results are doubtful; see the notes after them.", "structure": {"cell": {"a": 5.171, "b": 9.166, "c": 13.631, "alpha": 88.42, "beta": 89.04, "gamma": 78.01}, "sites": [["C", "2i", 0.0408, 0.2106, 0.0385], ["C", "2i", 0.0496, 0.5255, 0.1851], ["C", "2i", 0.0806, 0.2697, 0.9393], ["C", "2i", 0.0901, 0.0251, 0.2271], ["C", "2i", 0.0927, 0.9833, 0.3259], ["C", "2i", 0.1379, 0.3816, 0.7442], ["C", "2i", 0.1374, 0.4374, 0.6396], ["C", "2i", 0.1468, 0.6213, 0.1053], ["C", "2i", 0.1967, 0.5947, 0.6342], ["C", "2i", 0.2612, 0.1146, 0.1921], ["C", "2i", 0.263, 0.0297, 0.3905], ["C", "2i", 0.2926, 0.2142, 0.8823], ["C", "2i", 0.3034, 0.2588, 0.7798], ["C", "2i", 0.3242, 0.3355, 0.5714], ["C", "2i", 0.4383, 0.1152, 0.3547], ["C", "2i", 0.4393, 0.1568, 0.2561], ["H", "2i", 0.0405, 0.0867, 0.6483], ["H", "2i", 0.0431, 0.0113, 0.8224], ["H", "2i", 0.0664, 0.5531, 0.3864], ["H", "2i", 0.0551, 0.5534, 0.8482], ["H", "2i", 0.067, 0.6724, 0.6817], ["H", "2i", 0.2174, 0.4576, 0.224], ["H", "2i", 0.2599, 0.5517, 0.049], ["H", "2i", 0.1734, 0.64, 0.5591], ["H", "2i", 0.2835, 0.2235, 0.5704], ["H", "2i", 0.2607, -0.0019, 0.4678], ["H", "2i", 0.3072, 0.3812, 0.4964], ["H", "2i", 0.2836, 0.6837, 0.1369], ["H", "2i", 0.4334, 0.1924, 0.0694], ["H", "2i", 0.4013, 0.5894, 0.6558], ["H", "2i", 0.4518, 0.1278, 0.9109], ["H", "2i", 0.4502, 0.1911, 0.7332], ["H", "2i", 0.4219, 0.7786, 0.7726], ["H", "2i", 0.4249, 0.8488, 0.5966], ["H", "2i", 0.5297, 0.3248, 0.5938], ["O", "2i", 0.1839, 0.7925, 0.93], ["N", "2i", 0.2632, 0.1632, 0.0935]], "relaxed_in": "r²SCAN+rVV10", "starting_structure": "a measured one from the Crystallography Open Database"}, "values": {"filled_shells": {"C 2p": {"electrons_per_atom": 2.9, "centre_eV": -4.91, "lower_mark_eV": -9.3, "upper_mark_eV": -1.5}, "H 1s": {"electrons_per_atom": 0.7, "centre_eV": -5.49, "lower_mark_eV": -9.9, "upper_mark_eV": -2.9}, "O 2p": {"electrons_per_atom": 4.7, "centre_eV": -3.29, "lower_mark_eV": -6.9, "upper_mark_eV": -0.9}, "N 2p": {"electrons_per_atom": 3.8, "centre_eV": -6.04, "lower_mark_eV": -10.7, "upper_mark_eV": -0.9}}, "shares_within_0.3_eV_of_the_valence_band_top_percent": {"C 2p": 82, "N 2p": 8, "H 1s": 7, "O 2p": 1, "the rest": 1}, "shares_within_0.3_eV_of_the_conduction_band_bottom_percent": {"C 2p": 79, "O 2p": 8, "H 1s": 5, "N 2p": 3, "the rest": 4}, "shares_of_the_highest_filled_state_percent": {"C 2p": 83, "H 1s": 8, "N 2p": 8, "O 2p": 1, "the rest": 1}, "shares_of_the_lowest_empty_state_percent": {"C 2p": 79, "O 2p": 8, "H 1s": 6, "N 2p": 3, "the rest": 4}}, "ground_state": {"method": "r²SCAN+rVV10", "program": "our DFT code", "energy_above_hull_meV_per_atom": 135, "magnetic_order": "none"}, "notes_on_the_results": {"notes": ["What a shell has below the lowest energy that is counted, as in the 2s bands of N, O and F, is left out, so its count can be short. That limit may run through a band here, so the marks and centres of N 2p may depend on it.", "The remaining notes are on the crystal's structure and ground state.", "Its volume ends 8% smaller and its cell's b ends 6% shorter than in the measured structure from which it began. The calculation leaves out thermal and zero-point expansion."]}, "run_times": {"this_property": ["Our DFT code, r²SCAN+rVV10 single point with density of states (74 atoms, 45 k-points, 308-point k-mesh for the density of states): 1.7 min on 16 vCPUs (AMD EPYC)."]}}